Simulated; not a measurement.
{"formula": "CsH5P2O6", "space_group": "C2/c", "property": "dielectric response", "method": {"name": "r²SCAN perturbation theory, at 0 K", "program": "dft", "known_error": "In our tests against measurements, in r²SCAN, electronic permittivities of main-group and closed-shell compounds were typically 4% too high (65 crystals), but no tested crystal was molecular or hydrogen-bonded."}, "notes": ["The indices and the reflectance, at normal incidence, hold well below the gap and above the vibrations, and the polarisability is by Clausius and Mossotti's relation. A single permittivity is a mean over directions, and the single index and the reflectance follow from the mean electronic permittivity. The principal indices are listed lowest first, and the birefringence is their spread.", "Tensors have x along a and y in the plane of a and b, and a Born tensor is that of the atom at its site's listed position, with a row for each direction of the field. An element's sites are numbered in the structure's order.", "The listed frequencies are harmonic, at Γ and transverse, with each degenerate set given once, and a negative one is imaginary. Stability away from Γ wasn't calculated.", "The remaining notes are on the crystal's structure and ground state.", "The gap in r²SCAN is typically 20 to 30% too narrow, by our tests."], "caution": "Some of these results are doubtful; see the notes after them.", "structure": {"cell": {"a": 10.235, "b": 12.148, "c": 6.894, "beta": 119.06}, "sites": [["Cs", "4e", 0, 0.182, 0.25], ["H", "4e", 0, 0.9011, 0.25], ["H", "8f", 0.1396, 0.3449, 0.8696], ["H", "8f", 0.1879, 0.4325, 0.404], ["P", "8f", 0.2329, 0.4049, 0.0609], ["O", "8f", 0.1129, 0.0984, 0.9245], ["O", "8f", 0.1712, 0.4742, 0.518], ["O", "8f", 0.225, 0.3587, 0.2572]], "relaxed_in": "r²SCAN", "starting_structure": "a calculated one from the Materials Cloud three-dimensional crystals database, as copied in the data set Massive Atomic Diversity"}, "values": {"static_permittivity": null, "electronic_permittivity": 2.28, "ionic_permittivity": null, "refractive_index": 1.51, "principal_refractive_indices": [1.488, 1.51, 1.529], "birefringence": 0.04, "reflectance_below_the_gap": 0.041, "electronic_polarisability_Å3_per_formula_unit": 13.4, "static_permittivity_tensor": null, "electronic_permittivity_tensor": [[2.3, 0, -0.03], [0, 2.21, 0], [-0.03, 0, 2.32]], "born_charges_e": [{"site": "Cs", "mean": 1.32, "tensor": [[1.36, 0, -0.08], [0, 1.3, 0], [-0.06, 0, 1.3]]}, {"site": "H1", "mean": 1.1, "tensor": [[1.27, 0, 1.51], [0, 0.3, 0], [0.93, 0, 1.72]]}, {"site": "H2", "mean": -0.24, "tensor": [[-0.22, -0.05, -0.02], [-0.02, -0.21, -0.08], [-0.04, -0.04, -0.3]]}, {"site": "H3", "mean": 0.85, "tensor": [[0.73, -0.41, -0.43], [-0.48, 0.78, 0.55], [-0.58, 0.63, 1.03]]}, {"site": "P", "mean": 2.71, "tensor": [[3.11, 0.18, -0.42], [-0.17, 2.61, -0.35], [-0.12, -0.64, 2.42]]}, {"site": "O1", "mean": -1.62, "tensor": [[-2.42, -0.01, -0.72], [0.11, -0.89, -0.01], [-0.53, 0.03, -1.54]]}, {"site": "O2", "mean": -1.38, "tensor": [[-1.05, 0.09, 0.21], [0.03, -1.86, -0.44], [0.21, -0.66, -1.23]]}, {"site": "O3", "mean": -1.53, "tensor": [[-1.46, -0.14, 0.65], [0, -1.24, 0.03], [0.62, 0.02, -1.89]]}], "infrared_active_frequencies_cm-1": [-111, 65, 68, 75, 78, 86, 113, 128, 162, 206, 211, 246, 365, 434, 454, 459, 503, 541, 597, 910, 939, 941, 953, 1005, 1007, 1023, 1029, 1069, 1100, 1156, 1179, 1206, 1287, 1308, 1393, 2481, 2484, 2691, 2777], "permittivity_that_each_adds": null, "other_optical_frequencies_cm-1": [-417, 36, 44, 49, 57, 62, 75, 84, 87, 106, 107, 126, 150, 222, 230, 385, 406, 444, 509, 516, 551, 597, 917, 932, 935, 953, 1005, 1014, 1030, 1031, 1071, 1120, 1153, 1165, 1216, 1303, 1308, 1401, 2480, 2487, 2693, 2797], "highest_polar_longitudinal_frequency_cm-1": 2823}, "ground_state": {"method": "r²SCAN", "program": "dft", "energy_above_hull_meV_per_atom": 19, "magnetic_order": "none"}, "notes_on_the_results": {"notes": ["The static permittivity is too unsure to count as a result. A vibration at Γ is imaginary, at 417i cm⁻¹, so in r²SCAN the crystal would distort, unless zero-point motion or heat holds it. The ions' response holds only at a minimum. Moving the atoms along the vibration at 417i cm⁻¹ would lower the space group to P-1. From the electrons and the real vibrations alone, the static permittivity would be 4.77 along b, and from 4.55 to 37.1 in the plane of a and c, with a mean of 15.5. That leaves out a polar vibration that came out imaginary or at zero, so a real crystal's value may be far higher for a field along that vibration's dipole.", "The lowest optical vibration's kinetic energy is 65% H, 22% O and 12% P, and the highest one's 93% H.", "By site, the lowest vibration's kinetic energy is 58% H1 and 12% P.", "A proton lies in a short hydrogen bond, which harmonic vibrations describe poorly.", "The structure's symmetry forbids piezoelectricity."]}, "run_times": {"this_property": ["r²SCAN DFPT Γ-point phonons, permittivity and Born charges with their ground state (28 atoms, 36 k-points, further k-points of its own for the field's response): 38 s on 16 vCPUs (AMD EPYC)."]}}